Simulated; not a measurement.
{"formula": "CaAgSb", "space_group": "Pnma", "property": "electric field gradients and quadrupole couplings", "method": {"name": "r²SCAN", "program": "dft", "known_error": "In our tests on 74 crystals, 83 quadrupole couplings of various elements lay typically 10% from the measured ones, and within 25% four times in five, though small ones can be far off."}, "notes": ["The gradients are for atoms at rest. Vzz is the tensor's principal value of largest size. A coupling is the size of eQVzz/h, for the isotope's tabulated quadrupole moment Q (Stone, IAEA, INDC(NDS)-0833, 2021).", "Spin–orbit coupling is left out, which can move the gradients at and beside Sb. In our tests it moved some heavy elements' by next to nothing, and Bi's in Bi₂Se₃ by over half.", "The remaining notes are on the crystal's structure and ground state.", "A real form can lie above another if it is made at high pressure or temperature. DFT can also misrank two forms, as r²SCAN puts rutile above anatase, and hcp Co above bcc."], "caution": "The crystal's structure or ground state is in some doubt; see the notes after the results.", "values": {"sites": {"Ca": {"Vzz_1e21_V_per_m2": 0.64, "asymmetry": 0.04, "isotope": "43Ca", "quadrupole_coupling_size_MHz": 0.629, "highest_NQR_line_MHz": 0.135}, "Ag": {"Vzz_1e21_V_per_m2": -1.88, "asymmetry": 0.48}, "Sb": {"Vzz_1e21_V_per_m2": 15.7, "asymmetry": 0.62, "Vzz_axis": "at 54° to its shortest bond (to Ag)", "isotope": "121Sb", "quadrupole_coupling_size_MHz": 207, "highest_NQR_line_MHz": 58.2}}}, "structure": {"cell": {"a": 7.713, "b": 4.586, "c": 8.47}, "sites": [["Ca", "4c", 0.0222, 0.25, 0.1932], ["Ag", "4c", 0.1381, 0.25, 0.5634], ["Sb", "4c", 0.2566, 0.25, 0.8847]], "relaxed_in": "r²SCAN", "starting_structure": "a measured one from the Crystallography Open Database"}, "ground_state": {"method": "r²SCAN", "program": "dft", "energy_above_hull_meV_per_atom": 7, "magnetic_order": "none"}, "notes_on_the_results": {"notes": ["By Löwdin's projections, Sb's p orbital along the axis of Vzz holds 1.35 electrons, and the two across it 1.46 each on average. These counts move charge from anions to cations, so they compare only between sites with like neighbours, and to about 0.03 electron. So small an imbalance says little about the gradient.", "The remaining notes are on the crystal's structure and ground state.", "The crystal lies 7 meV per atom above another structure of this formula, one built by analogy with a form of CaAgAs, in space group P-62m.", "In r²SCAN, a gap as narrow as this crystal's is often half the real one, or less."]}, "run_times": {"this_property": ["r²SCAN single point with electric field gradients (12 atoms, 144 k-points): 29 s on 4 vCPUs (AMD EPYC).", "r²SCAN single point (12 atoms, 144 k-points): 17 s on 4 vCPUs (AMD EPYC).", "Together these used 3.1 vCPU-minutes."]}}